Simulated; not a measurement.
{"formula": "Rb3KNp2Te6", "space_group": "C2/m", "property": "electric field gradients and quadrupole couplings", "method": {"name": "r²SCAN+rVV10", "program": "dft", "known_error": "In our tests on 74 crystals, none a known magnet or with a U, 83 quadrupole couplings lay typically 10% from the measured ones, but small ones can be far off, and in four salts with nearly degenerate d orbitals Fe's Mössbauer splittings were mostly 1.6 to 3 times too large."}, "notes": ["The gradients are for atoms at rest. Vzz is the tensor's principal value of largest size. A coupling is the size of eQVzz/h, for the isotope's tabulated quadrupole moment Q (Stone, IAEA, INDC(NDS)-0833, 2021). A site's number counts its element's sites in the structure's order.", "Spin–orbit coupling is left out, which can move the gradients at and beside Np and Te. In our tests it moved some heavy elements' by next to nothing, and Bi's in Bi₂Se₃ by over half.", "The gradients are those of the magnetic state, whose order, uneven filling of the orbitals or slight distortion can give a site a gradient or an asymmetry that the structure's symmetry forbids. Where it makes a site's atoms differ, the largest is given. An NQR line leaves out the hyperfine field of that order, which would split it.", "The remaining notes are on the crystal's structure and ground state.", "A partly filled 5f shell has several states in r²SCAN, and a calculation can end in one that is up to 0.1 eV per atom above the lowest, with another gap and another ranking of the magnetic orders.", "The ground state's moments on neptunium are the spins alone, without the orbital moments that spin–orbit coupling brings. The real moments on neptunium, and their order, may be quite different, or they may vanish.", "With moments on an open 5f shell, the gap in r²SCAN+rVV10 was typically one to two thirds of HSE06's in our tests, both without spin–orbit coupling, which may narrow them.", "With spin–orbit coupling a gap in r²SCAN+rVV10 is usually too narrow, so it needn't be nearer the real one than the gap without.", "r²SCAN+rVV10 can choose the wrong magnetic order, or give one to a crystal that really has none."], "caution": "Some of these results are doubtful; see the notes after them.", "values": {"sites": {"Rb1": {"Vzz_1e21_V_per_m2": 5.59, "asymmetry": 0.61, "isotope": "87Rb", "quadrupole_coupling_size_MHz": 18.0, "highest_NQR_line_MHz": 9.55}, "Rb2": {"Vzz_1e21_V_per_m2": -2.83, "asymmetry": 0.99, "isotope": "87Rb", "quadrupole_coupling_size_MHz": 9.15, "highest_NQR_line_MHz": 5.28}, "K": {"Vzz_1e21_V_per_m2": 1.35, "asymmetry": 0.64, "Vzz_axis": "at 79° to its shortest bond (to Te)", "isotope": "39K", "quadrupole_coupling_size_MHz": 1.97, "highest_NQR_line_MHz": 1.05}, "Np": {"Vzz_1e21_V_per_m2": null}, "Te1": {"Vzz_1e21_V_per_m2": -4.78, "asymmetry": 0.77}, "Te2": {"Vzz_1e21_V_per_m2": -2.82, "asymmetry": 0.77}, "Te3": {"Vzz_1e21_V_per_m2": 4.74, "asymmetry": 0.23}}}, "structure": {"cell": {"a": 21.335, "b": 4.616, "c": 10.088, "beta": 106.91}, "sites": [["Rb", "2a", 0, 0, 0], ["Rb", "4i", 0.3461, 0, 0.6654], ["K", "2c", 0, 0, 0.5], ["Np", "4i", 0.3314, 0, 0.1668], ["Te", "4i", 0.1731, 0, 0.633], ["Te", "4i", 0.1785, 0, 0.0531], ["Te", "4i", 0.4741, 0, 0.2403]], "relaxed_in": "r²SCAN+rVV10", "starting_structure": "a calculated one from the Alexandria database"}, "ground_state": {"method": "r²SCAN+rVV10", "program": "dft", "energy_above_hull_meV_per_atom": 58, "magnetic_order": "antiferromagnetic"}, "notes_on_the_results": {"notes": ["In 10²¹ V/m², Vzz comes out as −7.49 (asymmetry 0.94) at Np. That isn't given as a value, since the f shell may be partly filled, and this calculation can't be relied on for which of its orbitals are filled.", "Where the asymmetry is near 1, Vzz's sign and axis say little.", "The remaining notes are on the crystal's structure and ground state.", "Against the structure on which the magnetic orders were first compared, the lowest one's relaxation strains the crystal by up to 1.4%.", "The ground state's band edges weren't searched for again with spin–orbit coupling, so its gap with that may be too wide."]}, "run_times": {"this_property": ["r²SCAN+rVV10 single point with electric field gradients (24 atoms, 96 k-points, spin-polarised): 10 min on 16 vCPUs (Intel Xeon)."]}}